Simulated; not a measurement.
{"material": "amorphous Ge₂₈Sb₉Te₆₃", "nominal_atomic_percent": {"Ge": 28.0, "Sb": 9.0, "Te": 63.0}, "how_its_cells_were_made": "A learned potential (a NEP) cooled 6 melts of about 100 atoms (starting temperature 1200 K) at 0.7 to 2.1 K/ps, under 0.3 GPa, and another, PET-MAD, annealed them. VASP, in r²SCAN+rVV10 without spin, then relaxed each glass's atoms and volume at 0 K. The melts were cooled under a load, which was chosen to bring six trial glasses near their measured densities. So fast a quench leaves more disorder than a real glass has, and the composition may really crystallise or unmix.", "cell": "Number 1 of 6. One cell's values scatter about the glass's.", "atoms_in_the_cell": {"Ge": 28, "Sb": 8, "Te": 62}, "structure": {"method": "A learned potential's quench, last relaxed in r²SCAN+rVV10 by our DFT code.", "cubic_cell_side_angstrom": 14.833, "positions_angstrom": {"Ge": [[14.83, 0.65, 0.68], [14.35, 13.21, 10.53], [1.78, 8.76, 4.42], [2.91, 5.4, 9.89], [7.7, 9.73, 11.0], [3.64, 1.35, 2.28], [3.19, 12.66, 9.35], [7.98, 9.9, 13.53], [13.92, 10.35, 7.33], [6.95, 2.59, 11.52], [10.41, 8.76, 7.99], [1.35, 8.1, 0.63], [6.73, 14.27, 9.35], [8.09, 5.84, 12.85], [11.8, 4.69, 13.29], [4.18, 7.7, 12.6], [10.0, 14.38, 7.69], [2.92, 11.24, 6.33], [8.1, 11.82, 5.0], [6.93, 2.94, 3.42], [1.82, 5.42, 6.01], [1.37, 1.66, 4.95], [13.43, 6.53, 8.62], [14.79, 5.18, 11.69], [13.7, 0.46, 7.61], [12.82, 8.59, 1.74], [4.88, 2.3, 0.34], [10.09, 10.46, 0.3]], "Sb": [[12.47, 7.24, 5.09], [11.67, 1.0, 4.0], [5.87, 10.42, 2.6], [6.72, 6.65, 9.03], [3.81, 0.31, 12.28], [9.89, 3.63, 1.51], [13.66, 11.65, 14.26], [6.9, 3.16, 7.27]], "Te": [[6.18, 0.46, 13.88], [9.01, 11.28, 9.32], [11.36, 1.77, 7.0], [6.84, 10.59, 7.14], [4.94, 12.38, 11.27], [1.28, 7.3, 10.82], [8.84, 0.64, 10.77], [7.54, 0.42, 6.82], [5.33, 6.28, 4.4], [4.8, 1.88, 4.56], [13.92, 8.75, 14.03], [4.98, 1.55, 9.86], [2.76, 6.16, 14.57], [5.12, 5.31, 11.35], [7.92, 8.03, 6.56], [3.09, 2.95, 13.46], [12.71, 14.68, 11.98], [9.39, 12.97, 12.2], [6.58, 7.73, 14.13], [10.34, 13.1, 5.25], [0.76, 11.21, 4.8], [3.06, 13.63, 2.5], [14.7, 1.48, 12.98], [8.56, 3.73, 9.4], [8.98, 7.38, 10.67], [0.69, 7.68, 6.78], [2.85, 5.51, 3.59], [12.3, 3.58, 3.02], [12.84, 8.92, 9.56], [9.23, 13.08, 0.22], [14.81, 3.63, 6.16], [8.41, 4.31, 5.13], [1.38, 3.36, 10.47], [1.83, 13.73, 0.01], [0.64, 11.28, 11.78], [10.49, 2.49, 13.83], [11.65, 9.88, 5.68], [6.11, 4.34, 1.34], [10.88, 7.1, 2.66], [8.6, 9.9, 3.31], [8.61, 1.2, 2.36], [14.25, 5.04, 14.28], [12.39, 4.75, 10.69], [4.23, 13.42, 7.05], [2.0, 10.44, 8.71], [0.02, 7.26, 2.8], [1.2, 2.5, 2.25], [6.16, 13.03, 3.72], [1.48, 14.63, 9.53], [11.49, 10.53, 12.76], [11.03, 6.05, 7.22], [12.51, 11.13, 2.16], [4.02, 5.48, 7.5], [14.17, 14.71, 4.94], [3.67, 10.76, 13.83], [6.31, 11.68, 14.64], [12.49, 14.54, 1.27], [10.31, 6.62, 14.14], [12.8, 12.72, 8.42], [5.39, 9.08, 9.92], [4.57, 9.39, 5.39], [2.64, 10.14, 1.61]]}}, "density": {"method": "The volume that VASP's r²SCAN+rVV10 gave after the learned potential's quench.", "known_error": "It was about 4% under the measured density in 32 chalcogenide glasses and films.", "g_per_cm3": 5.56}, "thermal_conductivity": {"method": "Calculated by the harmonic theory of Allen and Feldman, in r²SCAN+rVV10 without spin, by our plane-wave PAW DFT code. That relaxed the cell's atoms again at its volume, to 0.003 eV/Å, and found its force constants by perturbation theory, at 300 eV and Γ. They were interpolated to 4×4×4 wavevectors. The long-ranged forces of the Born charges are left out in this cell, where the filled and empty levels at that k-point, which may be a defect's, lie within 0.5 eV, and the levels there are smeared by 0.05 eV. A mode's diffusivity sums its couplings to the others by the heat flux, and we gave that sum's delta function a Gaussian's standard deviation of 0.29 meV, which is four spacings of the lower half of the modes. The modes have Bose–Einstein statistics, and the structure is frozen at every temperature. Anharmonicity, the long free paths of sound waves, any electrons' heat and a film's interfaces are left out.", "known_error": "It usually reads low, and it failed its check on changes. For about 35 chalcogenide glasses and films at room temperature, it gave a median of about 0.75 of the measured value, and 0.6 to 1.15 for eight in ten. Most bulk selenides read about 0.7, as did Ge₂Sb₂Te₅, the best-measured film, while one laboratory's films and two Te-rich glasses mostly read high. It followed the changes among bulk Ge–Ga–Se glasses, but among like tellurides it did worse than assuming none. Other temperatures are unchecked, and many such glasses soften or crystallise below 600 K.", "at_300_k_w_per_m_k": 0.152, "along_x_y_and_z_at_300_k_w_per_m_k": [0.165, 0.132, 0.16], "by_temperature_w_per_m_k": {"100 K": 0.144, "150 K": 0.149, "200 K": 0.151, "250 K": 0.152, "300 K": 0.152, "400 K": 0.153, "500 K": 0.153, "600 K": 0.153}}, "notes_on_the_results": {"remarks": ["2 of the 6 melts showed Bragg peaks at first, and ended amorphous only when cooled again, faster."]}, "run_times": ["r²SCAN+rVV10 relaxation, perturbation theory and Allen–Feldman sums in our DFT code (98 atoms): 1,091 s on 16 vCPUs (AMD EPYC)."]}